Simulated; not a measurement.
{"formula": "Ba3PtIn2", "space_group": "C2/c", "property": "plasma frequency and Fermi velocity", "method": {"name": "r²SCAN", "program": "The DFT code and BoltzTraP2 26.3.1", "known_error": "In our tests on 28 metals, its plasma frequencies missed the measured ones by 13% in the median and were mostly too high, most of all in the magnets Fe and FeSn, at 1.7 and 2.6 times the measured."}, "notes": ["BoltzTraP2 interpolated the bands from 2714 irreducible k-points. The sums over the Fermi surface are at 300 K, without spin–orbit coupling. The plasma frequency is Drude's, unscreened. All electrons are taken to have one mean free path λ, which isn't calculated. Correlations that make electrons heavier are left out."], "values": {"plasma_frequency_eV": 1.98, "rms_fermi_velocity_1e5_m_per_s": 2.88, "resistivity_times_mean_free_path_1e-16_ohm_m2": 41.3, "lowest_plasma_frequency_eV": 1.27, "highest_plasma_frequency_eV": 2.87, "resistivity_times_mean_free_path_along_best_axis_1e-16_ohm_m2": 22.5, "resistivity_times_mean_free_path_along_worst_axis_1e-16_ohm_m2": 82.0}, "structure": {"cell": {"a": 11.209, "b": 11.531, "c": 7.307, "beta": 108.07}, "sites": [["Ba", "4e", 0, 0.0797, 0.25], ["Ba", "8f", 0.1587, 0.3839, 0.0554], ["Pt", "4e", 0, 0.8019, 0.25], ["In", "8f", 0.1619, 0.3012, 0.5799]], "relaxed_in": "r²SCAN", "starting_structure": "a calculated one from the Alexandria database"}, "ground_state": {"method": "r²SCAN", "program": "dft", "energy_above_hull_meV_per_atom": 65, "magnetic_order": "none"}, "notes_on_the_results": {"notes": ["The plasma frequency is 2.87 eV along [10−1], 1.40 at 25° from [101] and 1.27 along b, with a root mean square of 1.98. On their own k-mesh, these sums have 0.68 states per eV and atom at the Fermi level.", "The resistivity times λ is 22.5 × 10⁻¹⁶ Ω m² at 4° from [10−1], 62.6 at 24° from the normal to the ab plane and 82.0 along b, with a harmonic mean of 41.3."]}, "run_times": {"this_property": ["r²SCAN single point with band energies, 10 runs (12 atoms, 96 k-points): from 16 s (bands at 55 k-points) to 84 s (bands at 1,357 k-points) on 16 vCPUs, summing to 7.0 min.", "BoltzTraP2, band interpolation and Boltzmann transport, 5 runs (12 atoms): from 2 s (7 bands, 55 irreducible k-points) to 28 s (8 bands, 2,714 irreducible k-points) on 4 vCPUs (AMD EPYC), summing to 42 s.", "Together these used 1.9 vCPU-hours."]}}